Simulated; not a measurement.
{"formula": "Tb2S3", "space_group": "Pnma", "property": "point defect", "of": {"defect": "S vacancy", "site": ["S", "4c", 0.2724, 0.25, 0.1961]}, "method": {"name": "r²SCAN supercell at one k-point, searched from several starting structures in PBEsol, corrected for its size, and set against HSE06's band edges", "program": "VASP 6.6.1, with our DFT code for the band edges and the permittivity, and pydefect 0.10.1 for the correction", "known_error": "Seven anion vacancies' levels were 0.6 eV from measured ones on average; formation energies were 0.5 eV off for Schottky and Frenkel pairs, nearly all in halides, and a like calculation of neutral oxygen vacancies was 0.8 eV off."}, "notes": ["Aligned by the mean electrostatic potential, HSE06's valence-band top lies 0.35 eV below r²SCAN's, and its conduction-band bottom 0.08 eV above r²SCAN's, whose gap is 0.90 eV with the supercell's settings. The 4f electrons of Tb are held in the core, so any band edge, level or trapping that they would bring is left out. Unless it is said below, a deep level stays put while those edges move, so its depth changes by that edge's shift.", "The remaining notes are on the crystal's structure and ground state.", "Tb is calculated as trivalent, with its 4f electrons held in the core, so their moment and levels are left out. Its PAW file is pslibrary's, regenerated with an added f projector that was set by agreement with VASP."], "caution": "Some of these results are doubtful; see the notes after them.", "values": {"host_band_gap_eV": 1.32, "stable_charges": [2, 1, 0], "further_charges_may_be_stable": true, "transition_levels": [{"charges": "+2/+1", "above_valence_band_eV": 1.24, "below_conduction_band_eV": 0.08, "kind": "shallow donor"}, {"charges": "+1/0", "above_valence_band_eV": 1.3, "below_conduction_band_eV": 0.02, "kind": "shallow donor"}], "formation_energy_with_fermi_level_at_valence_band_top_eV": {"+2": -2.66, "+1": -1.42, "0": -0.11}, "formation_energy_with_fermi_level_in_mid_gap_eV": -1.33, "growth_for_these_energies": {"favours_the_defect": "most", "chemical_potentials_from_elements_at_0_K_eV": {"S": -2.54}, "in_equilibrium_with": ["solid Tb₅S₇ from the Materials Project"]}, "opposite_growth": {"chemical_potentials_from_elements_at_0_K_eV": {"S": -0.04}, "in_equilibrium_with": ["solid TbS₂ from the Materials Project"], "adds_to_formation_energy_eV": 2.5}}, "structure": {"cell": {"a": 10.676, "b": 3.886, "c": 10.503}, "sites": [["Tb", "4c", 0.01, 0.25, 0.1866], ["Tb", "4c", 0.1919, 0.25, 0.504], ["S", "4c", 0.1193, 0.25, 0.9444], ["S", "4c", 0.2724, 0.25, 0.1961], ["S", "4c", 0.454, 0.25, 0.8731]], "relaxed_in": "r²SCAN", "starting_structure": "a calculated one from the Materials Project"}, "ground_state": {"method": "r²SCAN", "program": "our DFT code", "energy_above_hull_meV_per_atom": 0, "magnetic_order_without_4f_moments": "none"}, "notes_on_the_results": {"notes": ["Its formation energy is below zero at every Fermi level, so either the crystal takes up this defect in bulk, or a competing phase that would limit it isn't listed.", "Charges from +2 to 0 were calculated, in a supercell of 60 atoms whose images lie 10.5 Å apart. There, at one mean-value k-point, away from Γ, VASP relaxed seven defect structures with PBEsol, and then, with r²SCAN, the best at each charge that the defect held. A relaxation stops, often at its first step in the second functional, once it is predicted to gain under 4 meV more in the first or 8 meV in the second, and that gain is counted. One that runs out of steps may have up to 50 meV left. The size correction (after Kumagai and Oba) uses a static permittivity of 16.9 to 18.4 by axis. Of three sites it is on the one that is lowest at a charge of +2, by 0.46 and 1.36 eV in PBEsol. Its other charges were started only there, and on another site its levels may differ.", "The level (+2/+1) is shallow: no deeper state of its electron was found by a search that began in PBEsol, and a hydrogen-like model with a calculated band mass of 0.45 free-electron masses binds it by roughly 0.082 eV. The level (+1/0) is shallow: no deeper state of its electron was found by a search that began in PBEsol, and a hydrogen-like model with a calculated band mass of 0.45 free-electron masses binds it by roughly 0.02 eV.", "At a charge of +2, its 5 nearest Tb (at first 2.80 to 3.35 Å away) move about 0.2 Å outwards, and its nearest S (at first 3.11 Å away) moves about 0.45 Å inwards.", "No run was made at a negative charge, since the search stops where PBEsol shows no level of the defect's own for more electrons, so such a state isn't ruled out.", "The remaining notes are on the crystal's structure and ground state.", "At its size, the gap in r²SCAN is typically 20 to 40% too narrow, by our tests, and can be under half the real one."]}, "run_times": {"this_property": ["Our DFT code, r²SCAN single point (20 atoms, 24 k-points): 10 s on 4 vCPUs (AMD EPYC).", "Our DFT code, HSE06 single point (20 atoms, 32 k-points): 84 s on 32 vCPUs (AMD EPYC).", "Our DFT code, r²SCAN single point with band energies (20 atoms, 48 k-points, bands at 4 k-points): 20 s on 4 vCPUs (AMD EPYC).", "Our DFT code, r²SCAN DFPT Γ-point phonons, permittivity and Born charges with their ground state (20 atoms, 72 k-points, 432-point k-mesh for the field's response in a reduced basis): 13 min on 16 vCPUs (AMD EPYC).", "pydefect, finite-size charge corrections, 6 runs: 2 to 4 s each on 4 vCPUs (Intel Xeon), summing to 15 s.", "Its runs, timed or not, include those on the perfect crystal, and any on an element, but not those behind its hull of competing phases."]}}